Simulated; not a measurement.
{"material": "amorphous Ge₂₂S₇₈", "family": "infrared chalcogenide glasses", "design": {"base": "S", "second": "Ge", "second_percent": 22, "third": null, "third_percent": 0, "fourth": null, "fourth_percent": 0}, "nominal_atomic_percent": {"Ge": 22.0, "S": 78.0}, "method": "One cell of this glass, which learned potentials quenched from the melt and DFT then relaxed. One cell's values scatter about the glass's. The melts were cooled under a load, which was chosen to bring six trial glasses near their measured densities. So fast a quench leaves more disorder than a real glass has, and the composition may really crystallise or unmix. VASP then calculated the cells in r²SCAN+rVV10 at one k-point, without spin. A cell counts as relaxed if no force is over 0.15 eV/Å. A learned potential proposes how the ions follow a strain or a field, and directions in which it slides are pinned. That can leave one cell's modulus a fifth too high. The moduli are Voigt's averages, an upper bound. Neighbours are counted within 0.4 Å of the sum of their covalent radii but not across four-membered rings, and their means are over the atoms. The mean bond length averages each kind of bond's median. The formation energy is from the elements' crystals and molecules, whose runs had their own cutoff and k-meshes, with no correction. The electrons' responses are plain r²SCAN's. The spectrum is of independent electrons on a finer mesh, with the empty bands raised by HSE06's shift. Tauc's line is fitted where α is 100,000 to 400,000 per cm. The index is at 1550 nm, from that spectrum alone. The index leaves out the defects' absorption, below the Tauc gap or under 0.25 eV in r²SCAN. A nearly gapless cell's index can be a fifth from the others'.", "check_against_measurements": {"summary": "Against measurements on chalcogenide films and glasses, this method's mean error, and its root-mean-square error in a change, were: density 3% low and 4% (32 cases, and 1 with no value); Young's modulus 14% low and 20% (32 cases); index 7% high and 11% (18 cases); dielectric constant κ 4% high and 24% (8 cases, and 2 with no value); Tauc gap 22% low and 29% (27 cases). Over amorphous materials of all sorts, they were 1% high and 2% for 50 bond lengths, and 1% high and 13% for 53 coordination numbers. Between like materials the Tauc gap did no better than predicting no change. There were too few cases to judge dielectric constant κ. No formation energy or thermal conductivity was compared.", "properties": {"density": {"bar": "met", "least_change_taken_as_resolved": "10%"}, "Young's modulus": {"bar": "missed, with an error in a change of 20%, against a bar of 13% and 44% for predicting no change", "least_change_taken_as_resolved": "22%"}, "refractive index": {"bar": "missed, with an error in a change of 11%, against a bar of 3.5% and 22% for predicting no change", "least_change_taken_as_resolved": "13%"}, "mean bond length": {"bar": "missed, with an error in a change of 2.7% among films, against a bar of 2% and 22% for predicting no change", "least_change_taken_as_resolved": "4%"}, "mean coordination number": {"bar": "missed, with an error in a change of 13% (15% among films), against a bar of 10% and 69% for predicting no change", "least_change_taken_as_resolved": "17%"}}, "failed": {"Tauc gap, between like materials": "an error in a change of 29%, against a bar of 9% and 24% for predicting no change"}}, "atoms_in_the_cell": {"Ge": 22, "S": 78}, "density_g_per_cm3": 2.331, "youngs_modulus_gpa": 6.81, "mean_coordination": 2.44, "mean_bond_length_angstrom": 2.187, "formation_energy_ev_per_atom": -0.159, "bulk_modulus_gpa": 6.345, "shear_modulus_gpa": 2.577, "failures": [], "structure_from_the_learned_potential": {"cubic_cell_side_angstrom": 14.295, "positions_angstrom": {"Ge": [[5.23, 7.838, 12.848], [12.444, 0.553, 5.615], [0.353, 2.317, 11.172], [2.957, 11.606, 3.684], [11.862, 12.267, 7.716], [2.027, 11.242, 12.178], [11.127, 9.518, 9.706], [0.639, 11.857, 1.035], [8.819, 3.589, 5.987], [3.824, 3.272, 2.2], [8.623, 11.936, 1.557], [5.157, 5.313, 10.365], [11.625, 2.863, 4.123], [0.124, 9.442, 9.797], [2.787, 6.311, 2.723], [9.791, 6.989, 5.266], [12.228, 3.132, 12.427], [0.156, 0.304, 8.363], [6.954, 2.864, 8.617], [2.215, 13.898, 10.995], [2.761, 0.17, 1.791], [7.472, 9.562, 13.77]], "S": [[14.032, 4.34, 11.883], [4.726, 13.624, 5.766], [3.945, 9.597, 4.002], [0.199, 14.276, 6.185], [2.089, 9.447, 10.826], [9.396, 2.921, 3.944], [3.353, 4.661, 9.187], [9.264, 8.756, 6.516], [2.923, 12.577, 5.709], [10.141, 11.252, 8.725], [2.584, 7.092, 7.02], [3.331, 7.897, 1.238], [6.639, 4.098, 5.726], [11.994, 7.881, 8.389], [1.244, 7.341, 4.001], [10.545, 4.879, 10.186], [12.898, 11.229, 0.298], [8.624, 11.153, 12.634], [5.776, 9.747, 3.098], [7.859, 12.65, 13.851], [7.389, 12.643, 3.3], [0.447, 12.701, 11.674], [14.285, 2.444, 8.974], [12.668, 13.612, 9.277], [0.59, 10.707, 7.984], [5.656, 2.654, 6.811], [2.392, 1.685, 11.763], [8.458, 9.72, 1.453], [11.289, 3.659, 0.074], [7.292, 7.338, 13.563], [1.91, 10.402, 14.221], [8.933, 2.242, 7.77], [11.689, 12.872, 0.424], [9.841, 6.322, 2.126], [1.863, 1.268, 3.511], [10.622, 12.736, 2.163], [12.737, 10.201, 11.057], [5.306, 10.0, 13.4], [3.845, 5.535, 7.363], [13.03, 3.316, 1.231], [2.04, 4.501, 1.68], [7.039, 10.864, 4.281], [12.755, 4.419, 2.887], [6.774, 2.829, 11.92], [9.414, 8.779, 10.932], [3.808, 12.579, 11.793], [10.68, 2.957, 10.835], [7.676, 7.87, 7.531], [10.843, 13.367, 6.076], [6.316, 1.57, 10.367], [2.218, 13.874, 8.783], [8.378, 6.765, 3.519], [11.157, 7.843, 2.468], [9.496, 5.721, 11.783], [9.992, 5.339, 6.728], [4.631, 5.75, 3.878], [5.183, 4.075, 12.281], [13.153, 1.121, 12.359], [6.079, 10.428, 8.688], [4.078, 1.64, 0.719], [5.523, 4.711, 2.325], [3.388, 6.912, 13.707], [4.114, 12.748, 2.17], [13.709, 7.345, 9.402], [6.942, 12.108, 7.882], [12.082, 2.666, 6.295], [10.459, 7.455, 12.152], [0.971, 14.003, 0.57], [0.782, 11.346, 3.213], [5.413, 13.476, 7.667], [6.015, 8.998, 7.194], [5.056, 7.53, 10.644], [12.436, 0.908, 3.429], [13.26, 10.774, 6.763], [1.084, 6.321, 5.773], [7.07, 4.986, 9.284], [11.828, 7.34, 4.356], [3.513, 2.285, 4.182]]}}, "structure_relaxed_by_dft": {"cubic_cell_side_angstrom": 14.294, "positions_angstrom": {"Ge": [[5.226, 7.838, 12.9], [12.424, 0.562, 5.623], [0.354, 2.251, 11.137], [2.97, 11.687, 3.662], [11.875, 12.234, 7.691], [2.055, 11.204, 12.138], [11.13, 9.487, 9.709], [0.664, 11.913, 0.969], [8.806, 3.613, 6.003], [3.799, 3.288, 2.241], [8.652, 11.883, 1.623], [5.181, 5.345, 10.403], [11.611, 2.879, 4.122], [0.148, 9.444, 9.751], [2.78, 6.329, 2.769], [9.786, 6.954, 5.273], [12.204, 3.038, 12.391], [0.198, 0.248, 8.322], [6.867, 2.883, 8.58], [2.262, 13.863, 10.948], [2.795, 0.188, 1.716], [7.486, 9.553, 13.811]], "S": [[14.01, 4.265, 11.862], [4.86, 13.676, 5.675], [3.915, 9.679, 4.077], [0.197, 14.253, 6.132], [2.112, 9.391, 10.801], [9.37, 2.921, 3.957], [3.421, 4.668, 9.166], [9.314, 8.755, 6.515], [2.974, 12.804, 5.62], [10.145, 11.219, 8.698], [2.529, 7.164, 7.136], [3.342, 7.919, 1.285], [6.67, 4.307, 5.796], [11.981, 7.854, 8.388], [1.244, 7.368, 4.078], [10.586, 4.885, 10.209], [12.899, 11.35, 0.237], [8.626, 11.162, 12.688], [5.747, 9.758, 3.152], [7.831, 12.617, 13.942], [7.398, 12.61, 3.361], [0.479, 12.657, 11.595], [0.022, 2.394, 8.932], [12.708, 13.566, 9.258], [0.624, 10.723, 7.949], [5.619, 2.807, 6.716], [2.404, 1.65, 11.743], [8.472, 9.67, 1.513], [11.272, 3.496, 0.059], [7.279, 7.313, 13.622], [1.876, 10.368, 14.188], [8.86, 2.224, 7.758], [11.696, 12.981, 0.497], [9.727, 6.231, 2.134], [1.798, 1.252, 3.403], [10.64, 12.723, 2.231], [12.765, 10.221, 11.012], [5.31, 10.0, 13.468], [3.902, 5.689, 7.424], [12.997, 3.159, 1.234], [2.004, 4.526, 1.721], [7.041, 10.838, 4.332], [12.734, 4.378, 2.813], [6.648, 2.759, 11.868], [9.417, 8.814, 10.989], [3.847, 12.539, 11.769], [10.633, 2.952, 10.799], [7.763, 7.931, 7.636], [10.825, 13.366, 6.086], [6.147, 1.563, 10.28], [2.281, 13.842, 8.729], [8.317, 6.733, 3.579], [11.107, 7.687, 2.411], [9.446, 5.736, 11.753], [10.038, 5.318, 6.758], [4.588, 5.739, 3.963], [5.101, 4.052, 12.268], [13.154, 1.023, 12.295], [6.043, 10.457, 8.7], [4.135, 1.69, 0.722], [5.507, 4.721, 2.416], [3.356, 6.951, 13.749], [4.153, 12.747, 2.108], [13.748, 7.349, 9.346], [6.963, 12.116, 7.914], [12.077, 2.673, 6.312], [10.412, 7.441, 12.188], [1.062, 14.024, 0.401], [0.781, 11.505, 3.175], [5.507, 13.531, 7.597], [6.072, 8.989, 7.249], [5.077, 7.564, 10.678], [12.421, 0.915, 3.426], [13.279, 10.752, 6.734], [1.1, 6.352, 5.842], [7.09, 4.985, 9.321], [11.808, 7.205, 4.302], [3.404, 2.256, 4.192]]}}, "run_times": ["melt and quench on a learned NEP in LAMMPS, and an anneal on PET-MAD-S 1.6, 6 runs (100 atoms): 896 to 1,545 s each on 4 vCPUs (AMD EPYC).", "r²SCAN+rVV10 relaxation in VASP, 6 runs (100 atoms): 343 to 1,668 s each on 16 vCPUs (AMD EPYC, Intel Xeon).", "r²SCAN response to a field in VASP, 4 runs (100 atoms): 1,206 to 2,224 s each on 16 vCPUs (AMD EPYC, Intel Xeon).", "r²SCAN+rVV10 force constants in VASP, 4 runs (100 atoms): 509 to 983 s each on 16 vCPUs (AMD EPYC).", "r²SCAN+rVV10 elastic constants in VASP, 5 runs (100 atoms): 798 to 992 s each on 16 vCPUs (AMD EPYC).", "HSE06 levels in VASP, 4 runs (100 atoms): 130 to 218 s each on 16 vCPUs (AMD EPYC, Intel Xeon).", "r²SCAN optical spectrum in VASP, 4 runs (100 atoms): 420 to 630 s each on 16 vCPUs (AMD EPYC, Intel Xeon).", "r²SCAN+rVV10 elastic constants in VASP, with no result: 1,996 s on 16 vCPUs (AMD EPYC)."]}